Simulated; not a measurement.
{"formula": "Sr2AcPaN4", "space_group": "P2/m", "property": "relaxed structure and formation energy", "method": {"name": "r²SCAN", "program": "dft", "known_error": "On compounds of Pa to Cm in our tests, with or without rVV10, it missed over 50 measured formation enthalpies by 0.07 to 0.08 eV per atom and 147 volumes by 2.2% on average."}, "notes": ["A learned potential took the relaxation's first steps, and DFT finished it. No distortion of lower symmetry was looked for, except any that an order of spins or orbitals brings, so the crystal may be unstable against one.", "The values with spin–orbit coupling rest on a further run, with no atom moved. All the others leave it out. With Pa to Cm we haven't tested the coupling's effect on the formation energy against measurement, and it can differ much between functionals and between programs.", "The hull is built from a list of measured and predicted phases of these elements, in the same method. Most of those were relaxed by a learned potential and then loosely by DFT, which in a few left the potential's cell as it was.", "In our tests the cohesive energies of Th to Cm missed by up to 1 eV per atom.", "A label such as Sr1 counts that element's sites, in the structure's order.", "The formation energy is relative to fcc Sr (ferromagnetic in r²SCAN, unlike the real metal; the moments lower that metal by about 8 meV per Sr atom), fcc Ac, tetragonal Pa and N₂ molecules.", "Our list of phases has no other structure of this formula, so none was compared.", "Few compounds of Pa have been made, so a missing competing phase is likelier than usual.", "Actinium and protactinium have no stable isotopes, so this crystal is radioactive.", "With spin–orbit coupling a gap in r²SCAN is usually too narrow, so it needn't be nearer the real one than the gap without."], "values": {"formation_energy_eV_per_atom": -1.39, "energy_above_hull_meV_per_atom": 55, "cohesive_energy_eV_per_atom": 5.47, "band_gap_eV": 0.82, "gap_is_direct": false, "least_direct_gap_eV": 0.92, "density_g_per_cm3": 7.76, "volume_Å3_per_atom": 18.44, "magnetic_order": "none", "formation_energy_with_spin_orbit_eV_per_atom": -1.402, "band_gap_with_spin_orbit_eV": 0.64, "least_direct_gap_with_spin_orbit_eV": 0.72, "dimensions_of_bonding": 3, "is_polar": false, "nearest_neighbours_Å": {"Pa–N": 2.24, "Ac–N": 2.64, "Sr–N": 2.69}, "neighbours": {"Sr1": "6 N (4 at 2.80 and 2 at 3.10 Å) [SrN₆ octahedron, uneven bonds, angles 83 to 97°]", "Sr2": "6 N (4 at 2.69 and 2 at 2.70 Å) [SrN₆ octahedron, angles 78 to 102°]", "Ac": "6 N (4 at 2.64 and 2 at 2.65 Å), 6 Sr (2 at 3.71 and 4 at 3.72 Å), 2 Ac at 3.73 Å and 4 Pa at 3.76 Å [AcN₆ octahedron, angles 76 to 104°]", "Pa": "6 N (2 at 2.24 and 4 at 2.47 Å), 6 Sr (2 at 3.71 and 4 at 3.72 Å), 2 Pa at 3.73 Å and 4 Ac at 3.76 Å [PaN₆ octahedron, uneven bonds, angles 82 to 98°]", "N1": "1 Pa at 2.24 Å, 2 Ac at 2.64 Å and 3 Sr (2 at 2.69 and 1 at 3.10 Å)", "N2": "2 Pa at 2.47 Å, 1 Ac at 2.65 Å and 3 Sr (1 at 2.70 and 2 at 2.80 Å)"}, "shortest_distances_of_other_pairs_Å": {"Sr–Sr": 3.73}, "lowest_mixture_of_other_formulas": [{"formula": "Sr2PaN3", "space_group": "Fddd", "share_of_atoms": 0.75, "formation_energy_eV_per_atom": -1.497, "structure_is_from": "Alexandria"}, {"formula": "AcN", "space_group": "P6_3mc", "share_of_atoms": 0.25, "formation_energy_eV_per_atom": -1.291, "structure_is_from": "the Materials Project"}], "energy_above_that_mixture_meV_per_atom": 55}, "structure": {"cell": {"a": 6.448, "b": 3.732, "c": 6.539, "beta": 110.38}, "sites": [["Sr", "1a", 0, 0, 0], ["Sr", "1f", 0, 0.5, 0.5], ["Ac", "1e", 0.5, 0.5, 0], ["Pa", "1g", 0.5, 0, 0.5], ["N", "2m", 0.2963, 0, 0.7156], ["N", "2n", 0.2852, 0.5, 0.2797]], "relaxed_in": "r²SCAN", "before_relaxation": {"source": "a calculated one from the Alexandria database", "space_group": "P2/m", "cell": {"a": 6.474, "b": 3.746, "c": 6.558, "beta": 110.31}, "sites": [["Sr", "1a", 0, 0, 0], ["Sr", "1f", 0, 0.5, 0.5], ["Ac", "1e", 0.5, 0.5, 0], ["Pa", "1g", 0.5, 0, 0.5], ["N", "2m", 0.2965, 0, 0.7169], ["N", "2n", 0.2875, 0.5, 0.2812]]}}, "notes_on_the_results": {"notes": ["Through its 6 N, Sr1 shares edges with 6 Sr, 4 Ac and 2 Pa, and corners with 6 Pa. Through its 6 N, Sr2 shares edges with 6 Sr, 2 Ac and 4 Pa, and corners with 6 Ac. Through its 6 N, Ac shares edges with 6 Sr, 2 Ac and 4 Pa, and corners with 6 Sr. Through its 6 N, Pa shares edges with 6 Sr, 4 Ac and 2 Pa, and corners with 6 Sr.", "No moments survive from a start with parallel spins.", "The band gap is indirect, from Γ to the zone-boundary point k = (0.5, 0.5, −0.5). The least direct gap lies at Γ. Here k is in the reciprocal axes of the conventional cell.", "At its size, the gap in r²SCAN is typically 20 to 40% too narrow, by our tests, and can be under half the real one."]}, "run_times": {"relaxation_and_ground_state": ["The learned potential PET-MAD, first guess at the structure, which DFT may not use (8 atoms): 10 s on 4 vCPUs (AMD EPYC).", "r²SCAN single point, 4 runs (8 atoms): from 23 s (54 k-points, spin-polarised) to 57 s (250 k-points) on 4 vCPUs (Intel Xeon), summing to 2.5 min.", "r²SCAN relaxation (8 atoms, 120 k-points, 8 steps): 1.9 min on 4 vCPUs (Intel Xeon).", "r²SCAN single point with band energies (8 atoms, 144 k-points, bands at 258 k-points): 15 s on 16 vCPUs (Intel Xeon).", "r²SCAN single point with band energies, 2 runs (8 atoms, 144 k-points): 26 s (bands at 9 k-points) and 28 s (bands at 19 k-points) on 4 vCPUs (Intel Xeon).", "r²SCAN+SOC single point with band energies, 2 runs (8 atoms, 80 k-points): 35 s (bands at 12 k-points) and 1.8 min (with a search for the band edges over many further k-points) on 16 vCPUs (Intel Xeon).", "Together these used 64 vCPU-minutes."]}}